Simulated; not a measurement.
{"formula": "NiPtO3", "space_group": "R-3", "property": "band gap", "method": {"name": "HSE06, without phonons or spin–orbit coupling, but for the values that name the coupling", "program": "dft", "known_error": "In our tests on 44 magnetic insulators of 3d metals, HSE06 missed the measured gap, mostly an edge of absorption, by 0.7 eV on average, and was usually too wide."}, "notes": ["Whether the gap is direct is judged in the zone of the magnetic cell, which is twice as large as the crystal's primitive cell and folds its bands.", "Excitations within a partly filled d shell can absorb light far below this gap.", "That is with the moments along c, and is only an estimate, since a magnet's band edges may be other states in the two methods.", "The remaining notes are on the crystal's structure and ground state.", "r²SCAN+U can choose the wrong magnetic order, or give one to a crystal that really has none."], "values": {"band_gap_eV": 3.53, "gap_type": "indirect", "least_direct_gap_eV": 3.61, "band_gap_with_spin_orbit_eV": 3.48, "sizes_of_the_largest_moments_within_atomic_spheres_μB": {"Ni": 1.69}}, "structure": {"cell": {"a": 5.165, "c": 13.751}, "sites": [["Ni", "6c", 0, 0, 0.1417], ["Pt", "6c", 0, 0, 0.3429], ["O", "18f", 0.0069, 0.3079, 0.2513]], "relaxed_in": "r²SCAN+U (U = 2.4 eV on Ni)", "starting_structure": "a calculated one from the Open Quantum Materials Database"}, "ground_state": {"method": "r²SCAN+U", "program": "dft", "energy_above_hull_meV_per_atom": 10, "band_gap_eV": 2.3, "band_gap_with_spin_orbit_eV": 2.25, "magnetic_order": "antiferromagnetic"}, "notes_on_the_results": {"notes": ["The gap with spin–orbit coupling is HSE06's, less the 0.05 eV that the coupling takes from the gap in r²SCAN+U on this structure."]}, "run_times": {"this_property": ["HSE06 single point with band energies (20 atoms, 32 k-points, bands at 3 k-points, spin-polarised): 47 s on 16 vCPUs (AMD EPYC)."]}}